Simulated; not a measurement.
{"formula": "V2WRu3", "space_group": "P4/mmm", "property": "Mössbauer parameters", "of": {"nucleus": "99Ru"}, "method": {"name": "r²SCAN", "program": "dft", "known_error": "In our tests its isomer shifts missed 11 measured ones by 0.06 mm/s on average, of a range of 1.9."}, "notes": ["The parameters are for atoms at rest. Velocities are for the γ ray of 89.4 keV. The coupling is eQVzz, for the excited level's tabulated quadrupole moment Q of +231 mb (Stone, IAEA, INDC(NDS)-0833, 2021). A site's number counts its element's sites in the structure's order.", "The hyperfine field rests on the calculated magnetic order, leaves out its orbital and dipolar parts, which can be as large, and isn't given as a value. In our tests on two oxides, with parallel spins, it was 0.9 and 2.9 times the measured one.", "The isomer shift is against Ru metal, from the density at the nucleus by a straight line that is fitted to the measured shifts of 11 sites. Four of those are complex ions, which we calculated in salts of our own choice. We haven't compared this nucleus's calculated couplings with measured ones.", "Spin–orbit coupling is left out, which can move the gradients at and beside W. In our tests it moved some heavy elements' by next to nothing, and Bi's in Bi₂Se₃ by over half.", "The gradients are those of the magnetic state, whose order, uneven filling of the orbitals or slight distortion can give a site a gradient or an asymmetry that the structure's symmetry forbids."], "caution": "The crystal's structure or ground state is in some doubt; see the notes after the results.", "values": {"sites": {"Ru1": {"isomer_shift_mm_per_s": 0.13, "quadrupole_coupling_mm_per_s": 0.24, "Vzz_1e21_V_per_m2": 3.16, "asymmetry": 0, "Vzz_axis": "along c", "contact_hyperfine_field_T": null}, "Ru2": {"isomer_shift_mm_per_s": 0.04, "quadrupole_coupling_mm_per_s": -0.08, "Vzz_1e21_V_per_m2": -1.0, "asymmetry": 0, "Vzz_axis": "along c", "contact_hyperfine_field_T": null}}, "mean_isomer_shift_mm_per_s": 0.07}, "structure": {"cell": {"a": 2.891, "c": 9.925}, "sites": [["V", "2g", 0, 0, 0.3407], ["W", "1a", 0, 0, 0], ["Ru", "1d", 0.5, 0.5, 0.5], ["Ru", "2h", 0.5, 0.5, 0.1935]], "relaxed_in": "r²SCAN", "starting_structure": "a calculated one from the Alexandria database"}, "ground_state": {"method": "r²SCAN", "program": "dft", "energy_above_hull_meV_per_atom": 83, "magnetic_order": "antiferromagnetic", "kind_of_order_is_decided_in_this_method": false}, "notes_on_the_results": {"notes": ["At Ru1 the calculation gives a contact hyperfine field of zero.", "At Ru2 the calculation gives a contact hyperfine field of size 0.1 T.", "By Löwdin's projections, Ru1's d orbitals hold 7.34 electrons, and dxy + dx²−y² − (dxz + dyz)/2 − dz² is +0.03, with z along the axis of Vzz; Ru2's d orbitals hold 7.31 electrons, and dxy + dx²−y² − (dxz + dyz)/2 − dz² is −0.02, with z along the axis of Vzz. These counts move charge from anions to cations, so they compare only between sites with like neighbours, and to about 0.03 electron. A positive imbalance makes Vzz more positive, but uneven p orbitals, which aren't counted, often outweigh it.", "The remaining notes are on the crystal's structure and ground state.", "The magnetic order is undecided, since the lowest states are too close to rank with confidence. DFT often gives a metal weak moments that the real one lacks, so this one's may not be real."]}, "run_times": {"this_property": ["r²SCAN single point with electric field gradients, 2 runs (6 atoms, spin-polarised): 60 s (2,312 k-points) and 98 s (4,704 k-points) on 16 vCPUs (AMD EPYC).", "r²SCAN single point (6 atoms, 1,152 k-points, spin-polarised): 2.1 min on 4 vCPUs (AMD EPYC).", "Together these used 51 vCPU-minutes."]}}